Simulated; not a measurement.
{"formula": "Ba2NiAs2", "space_group": "C2/m", "property": "plasma frequency and Fermi velocity", "method": {"name": "r²SCAN+rVV10", "program": "The DFT code and BoltzTraP2 26.3.1", "known_error": "In our tests on 28 metals, its plasma frequencies missed the measured ones by 13% in the median and were mostly too high, most of all in the magnets Fe and FeSn, at 1.7 and 2.6 times the measured."}, "notes": ["BoltzTraP2 interpolated the bands from 551 irreducible k-points. The sums over the Fermi surface are at 300 K, without spin–orbit coupling. The plasma frequency is Drude's, unscreened. All electrons are taken to have one mean free path λ, which isn't calculated. Correlations that make electrons heavier are left out."], "structure": {"cell": {"a": 11.971, "b": 4.167, "c": 11.41, "beta": 107.35}, "sites": [["Ba", "4i", 0.087, 0, 0.4022], ["Ba", "4i", 0.3075, 0, 0.8662], ["Ni", "4i", 0.4282, 0, 0.1795], ["As", "4i", 0.0401, 0, 0.9018], ["As", "4i", 0.3523, 0, 0.3441]], "relaxed_in": "r²SCAN+rVV10", "starting_structure": "a calculated one from the Alexandria database"}, "values": {"plasma_frequency_eV": 1.99, "rms_fermi_velocity_1e5_m_per_s": 2.47, "resistivity_times_mean_free_path_1e-16_ohm_m2": 35.5, "lowest_plasma_frequency_eV": 0.83, "highest_plasma_frequency_eV": 3.08, "resistivity_times_mean_free_path_along_best_axis_1e-16_ohm_m2": 17.4, "resistivity_times_mean_free_path_along_worst_axis_1e-16_ohm_m2": 130}, "ground_state": {"method": "r²SCAN+rVV10", "program": "dft", "energy_above_hull_meV_per_atom": 85, "magnetic_order": "none"}, "notes_on_the_results": {"notes": ["The plasma frequency is 3.08 eV along b, 1.29 at 7° from [10−1] and 0.83 at 10° from [101], with a root mean square of 1.99. On their own k-mesh, these sums have 0.67 states per eV and atom at the Fermi level.", "The resistivity times λ is 17.4 × 10⁻¹⁶ Ω m² along b, 51.7 at 12° from [10−1] and 130 at 15° from [101], with a harmonic mean of 35.5."]}, "run_times": {"this_property": ["r²SCAN+rVV10 single point with band energies, 5 runs (10 atoms, 180 k-points): from 11 s (bands at 82 k-points) to 25 s (bands at 320 k-points) on 16 vCPUs (AMD EPYC), summing to 1.8 min.", "BoltzTraP2, band interpolation and Boltzmann transport, 3 runs (10 atoms, 5 bands): from 3 s (82 irreducible k-points) to 4 s (551 irreducible k-points) on 4 vCPUs (AMD EPYC), summing to 10 s.", "Together these used 29 vCPU-minutes."]}}